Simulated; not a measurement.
{"fragment": "SiH3SiHSiH3", "formula": "Si3H7", "covered_by": "N(CH3)2*, 6 in the cell, or 3.9 a nm²", "face": "TaSi₂(10-12)", "about": "Part of a network of reactions for the thermal atomic layer deposition of TaSi2 on itself. The slab was cut from the crystal at rev-vdW-DF2's lattice (a = 4.800, c = 6.586 Å), and is 7.6 Å thick, with its lowest 52% of atoms held and Si outermost. In rev-vdW-DF2 it had the lowest surface energy of 24 endings of 6 low-index faces that aren't polar, each in its smallest cell, at chemical potentials midway between those of the film's equilibria with its two neighbouring solids. In rev-vdW-DF2's tests of this slab with Cl, CO and an adatom, a finer k-mesh than the energies' moved an energy of adsorption by up to 0.009 eV (0.6%), a wider cell (where the site was the same) by 0.01 eV (0.7%), and more held layers by 0.06 eV (3.8%), where the percentages are of those energies' mean size.", "method": "Plane-wave PAW DFT in our DFT code. rev-vdW-DF2 made the structures and vibrations, from starts that learned potentials proposed, and r²SCAN+rVV10, optB88-vdW and RPBE are single points on those structures. optB88-vdW is close kin to rev-vdW-DF2, so their agreement shows little. RPBE has no dispersion, so it binds large fragments too weakly, to the slab and to each other. A star marks what is adsorbed. Energies are electronic, with no zero-point energy unless they say so. PET-MAD ran with D3 dispersion. The slab is Ta27Si60, with its lowest 45 atoms held, in a cell of 1.53 nm² by 25 Å, with a dipole correction. Its k-mesh is 2×2 shifted for structures and 3×3 shifted for energies, which are extrapolated from a Gaussian smearing of 0.2 eV. Each energy had a search for lower electronic states. rev-vdW-DF2's also tested for a magnet, and the other methods have spin only where it found one. In a bond or a structure the slab's atoms are marked (s) and the layer's (l), and z is from the slab's highest atom under the layer alone. Atoms count as bonded within 1.22 times the sum of their covalent radii plus 0.1 Å, and hollows of different stacking aren't told apart. Wavenumbers are with the slab held still, so by the reduced mass the stretch of a bond to one of its atoms is too low, by up to about half where that atom is much the lighter. The layer is held still too, so the stretch of a heavy atom's bond to one of its light atoms can be several times too low. The layer's copies are spectators, and whatever the equation names is added to them. Every structure has that same count, which stay whole on the slab but are arranged anew, and its energy is taken against the layer alone, as its own search arranged it, which needn't be the lowest way. What is added can squeeze the spectators into the rest of a small cell, which can cost more than on a wide face at this coverage. Only a metal atom that is added, bare or in a complex, may bond to spectators, and not if one of its ligands is their like. Any other bond to one counts as another species, and so as another step. Whether such a layer would form, or last at a process's temperature, isn't tested here.", "the_layer_alone_in_rev-vdW-DF2": {"copies_by_their_bonds": {"N to 1 Si and 1 Ta": 3, "N to 1 Si": 3}}, "known_errors": ["Against 9 binding energies of H, O and small molecules on Ru, Rh and Ir, derived from measurements, the mean absolute error was 0.33 eV (29% of the mean size) in rev-vdW-DF2, 0.49 (43%) in r²SCAN+rVV10, 0.33 (29%) in optB88-vdW and 0.29 (25%) in RPBE. In rev-vdW-DF2, all of them were too strong. RPBE's error is mostly that of NH₃ and two alkanes, which it binds too weakly or not at all. In rev-vdW-DF2, 7 differences between them of over 0.2 eV (0.61 on average) were 25% off, and 100% had the right sign. So rev-vdW-DF2 missed our pass mark (0.2 eV and 25%, with differences under 50% off and 85% right in sign). Trends between faces are barely tested. No measured case had a halogen, a precursor or a large ligand, or was on Mo or a compound.", "That check is of clean faces. Among spectators only two values were checked, water's binding among O on Ru and CO's barrier to burning among O on Rh (with 0.44 of a layer, against the measured 0.5), and the mean absolute error was 0.18 eV (20% of the mean size) in rev-vdW-DF2, 0.33 (37%) in r²SCAN+rVV10, 0.18 (21%) in optB88-vdW and 0.27 (30%) in RPBE. These are too few for a pass.", "A lower arrangement may exist. A fragment that is no step's reactant has seldom had such a start.", "Of 161 random states and tops on covered faces, a search twice as long from another seed found one lower by over 0.1 eV for 29 (18%), by 1.12 eV at most, and only a higher one for 25. It found one for 1 of the 2 that had none.", "In 14 random cases with no spin in the narrower cells, VASP's r²SCAN+rVV10 gave the saddles' heights over their two ends within 0.008 eV of this program's on average (1.0% of their mean size), and 0.04 eV at worst."], "search": "The learned potential PET-MAD relaxed 62 starts, and then 32 changes to the lowest. Some were set aside, as it broke up (12 starts); one of the slab's atoms left its site (3 starts). Another learned potential relaxed the lowest again. DFT relaxed 4 of the proposed structures.", "reaction": "3 SiH4(g) → SiH3SiHSiH3* + 2.5 H2(g)", "its_energy_eV": {"covered": {"rev-vdW-DF2": -0.52, "r²SCAN+rVV10": -0.69, "optB88-vdW": -0.24, "RPBE": 1.23, "range": "1.92 eV, 287% of their mean size (0.45 eV without RPBE)", "signs": "differ, but only by RPBE's"}, "clean": {"rev-vdW-DF2": -1.43, "r²SCAN+rVV10": -1.47, "optB88-vdW": -1.21, "RPBE": -0.2}}, "rise_from_the_clean_face_eV": {"rev-vdW-DF2": 0.91, "r²SCAN+rVV10": 0.78, "optB88-vdW": 0.97, "RPBE": 1.43, "range": "0.65 eV, 64% of their mean size (0.19 eV without RPBE)", "signs": "agree"}, "in_rev-vdW-DF2": {"bonded": "Si to 3 Si and 2 Ta; H to 1 Ta (×2); Si to 2 Si and 1 Ta", "bonded_on_the_clean_face": "Si to 1 Si and 2 Ta; H to 1 Ta; Si to 1 Si and 1 Ta", "bonds_to_the_slab_Å": {"Si5–Ta(s)": [2.63, 2.73], "Si5–Si(s)": [2.82, 2.83, 2.89], "H6–Ta(s)": [1.94], "Si7–Si(s)": [2.43, 2.74], "Si7–Ta(s)": [2.76], "H9–Ta(s)": [1.89]}, "own_bonds_Å": {"Si1–H2": 1.5, "Si1–H3": 1.5, "Si1–H4": 1.5, "Si1–Si5": 2.37, "Si5–H6": 1.7, "Si5–Si7": 2.55, "Si7–H8": 1.52, "Si7–H9": 1.69, "Si7–H10": 1.51}, "bader_charge_e": -0.71, "bader_charges_e": {"Si1": 1.91, "Si5": 0.2, "Si7": 1.51}, "work_function_eV": {"the_layer_alone": 3.4, "with_it": 3.69}, "wavenumbers_cm-1": "85 108 137 145 164 193 210 243 301 423 435 485 496 562 575 682 701 840 901 913 917 1100 1121 1310 1552 1966 2043 2121 2130 2143", "to_the_nearest_spectators_Å": ["H9–H(l) 1.86", "H4–H(l) 2.21", "H10–H(l) 2.21"], "structure_Å": "Si1 0.00 0.00 3.13; H2 0.08 -1.33 3.80; H3 -1.25 0.68 3.59; H4 1.14 0.82 3.64; Si5 -0.05 -0.31 0.78; H6 -0.08 1.38 0.58; Si7 -2.42 -1.16 1.13; H8 -1.94 -2.13 2.19; H9 -3.60 -2.20 0.49; H10 -3.34 -0.27 1.94; Ta(s) 0.06 1.38 -1.36; Ta(s) 1.43 -1.55 -1.01; Si(s) -2.31 0.37 -0.75; Si(s) -0.79 -2.82 -0.30; Si(s) 2.37 0.79 -0.34; Ta(s) -3.16 -2.15 -1.34; H(l) -3.43 -3.85 1.34; H(l) 3.10 0.38 2.71; H(l) -3.11 1.88 1.51"}, "doubts": ["Some of these results are doubtful; see the notes after them."], "notes_on_the_results": {"doubts": ["In rev-vdW-DF2 1 of 4 starts of SiH3SiHSiH3* didn't stay as they were. The lowest of those became SiH3SiHSiH2* + H*, 0.30 eV above the given state, which may be short-lived.", "In rev-vdW-DF2 1 of 5 starts of SiH3SiHSiH3* on the clean face didn't stay as they were. The lowest of those became SiH3SiH* + SiH3*, 0.28 eV below the given state, which may be short-lived."]}, "run_times": ["a search for a fragment's layers with the learned potential PET-MAD (195 atoms): 5,855 s on 16 vCPUs (Intel Xeon).", "anneals by molecular dynamics, and relaxations with a learned potential, and not DFT (141 atoms): 106 s on one shared H100.", "relaxations with a learned potential, and not DFT, 2 runs (141 to 151 atoms): 1 to 4 s each on one shared H100.", "rev-vdW-DF2 relaxation of a slab in our DFT code, 9 runs (141 to 151 atoms): 194 to 1,125 s each on 16 vCPUs (AMD EPYC, Intel Xeon).", "rev-vdW-DF2 single point on a slab in our DFT code, with a search for lower electronic states, 3 runs (141 to 151 atoms): 39 to 672 s each on 16 vCPUs (AMD EPYC, Intel Xeon).", "a search for a fragment's poses with the learned potential PET-MAD (97 atoms): 691 s on 16 vCPUs (AMD EPYC).", "a search for a fragment's poses among spectators with the learned potential PET-MAD (151 atoms): 838 s on 16 vCPUs (AMD EPYC).", "r²SCAN+rVV10 single point on a slab in our DFT code, with a search for lower electronic states, 2 runs (141 to 151 atoms): 370 to 783 s each on 16 vCPUs (AMD EPYC, Intel Xeon).", "optB88-vdW single point on a slab in our DFT code, with a search for lower electronic states, 2 runs (141 to 151 atoms): 107 s each on 16 vCPUs (AMD EPYC).", "RPBE single point on a slab in our DFT code, with a search for lower electronic states, 2 runs (141 to 151 atoms): 59 to 116 s each on 16 vCPUs (AMD EPYC).", "rev-vdW-DF2 force constants of an adsorbate by finite differences in our DFT code, 2 runs (151 atoms): 1,009 to 1,194 s each on 16 vCPUs (Intel Xeon)."]}